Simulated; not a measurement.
{"title": "Selective deposition: binding and first reactions of BuCCH [1-hexyne] on amorphous Al₂O₃ with 7.2 OH per nm²", "notation": "A star marks what is bound to the surface. ·H marks a molecule or ligand that has taken up a hydrogen.", "series": [{"series": "Selective deposition: BuCCH [1-hexyne] on each surface", "what_changes": "the surface"}, {"series": "Selective deposition: each inhibitor on amorphous Al₂O₃ with 7.2 OH per nm²", "what_changes": "the inhibitor"}], "method": {"slab": "The slab was cut from a glass that the learned potential PET-MAD-S 1.6 quenched from the melt, and that r²SCAN+rVV10 relaxed to zero stress. Its lower part is held, and carries three split water molecules. That potential placed the water, and annealed the slab, and r²SCAN+rVV10 then chose among several forms. For this record DFT relaxed all but the 52 held atoms of the slab's 111 (Al₃₆H₁₄O₆₁), in a periodic cell of 10.36 by 10.70 Å at 90° (1.11 nm²) that is 32.5 Å high.", "dft": "Plane-wave PAW DFT, with a cutoff of 540 eV (around which the plane waves fade out), the Γ point alone, Gaussian smearing of 0.01 eV and a dipole correction. Each gas is one molecule in a box, at the same cutoff. Structures were converged on r²SCAN+rVV10's own forces, to 0.03 eV/Å unless a doubt says otherwise, by our optimiser, in which a learned potential only chooses the next point. Each energy is then a single point with a search for lower electronic states, magnetic ones included. The values in HSE06-D3(BJ), optB88-vdW, rev-vdW-DF2 and ωB97M-V are such single points on r²SCAN+rVV10's structures, and not those methods' own minima or saddles.", "search_for_poses": "Poses of the whole molecule were proposed by the learned potential PET-MAD-S 1.6.0 and another learned potential, from 240 starts and by brief heating. DFT relaxed 6 of the lowest. The bound state is the lowest that stayed whole, of those and of the reactions' own starts, and a lower one may exist.", "search_for_reactions": "The sorts of reaction were chosen by rule, from the molecule's groups and the face's sites. Each was searched with the potential PET-MAD (PET-MAD-S 1.6, learned from r²SCAN without spin), with D3(BJ) added, from many docked starts at a few sites of each kind and from the lowest poses, by climbing from half-made bonds and by driving them. A second search with a learned potential proposed further paths. DFT followed the likeliest paths of the likeliest sorts, going by their tops and by how firmly their products are held. A product is its own path's, and a lower one may lie at another site. A saddle has a negative curvature in DFT, and was followed down on both sides. No barrier was searched for between the gas, the bound state and a path's own start, unless its outcome or doubts say so. A lower path, or another reaction altogether, may exist.", "warnings": "The optimiser's points go through the program's interface for dynamics, which can warn of a trajectory's energy whenever the search jumps to an unrelated structure. A real change of electronic state at a given structure shows against its single point, and is then listed as a doubt.", "states": "All of these are r²SCAN+rVV10's, unless a key names another method. An atom's number is its place in the cell, and a bonded neighbour is any atom within about 1.3 times the sum of the covalent radii, which at a saddle can be a mere contact. Energies count from the surface before the step, with any arriving gas far away. An imaginary wavenumber is from DFT's curvature along a direction that the optimiser's model gave, so its size is a lower limit. A slab's gap and edges are those of the whole thin slab at its k-points, surface states and underside included, so they aren't the material's own. Where a molecule has no bound empty level, its LUMO is a state of its box. The dipole is the whole cell's, and is positive where its positive end is on top. Lists of vibrations hold the other atoms still, and so can give a smaller imaginary one. Positions are those of the molecule and the atoms that hold it, with the vacuum along +z."}, "known_errors": ["This method's transition states missed our check against measurements: r²SCAN+rVV10 put 18 of 19, mostly of small molecules on silicon and metals, lower against the gas than experiments do, and was off by 0.38 eV on average (76% of their mean size, or 3.7 decades in a rate at 250 °C), and rev-vdW-DF2 by 0.30 eV (59%). A second check judged r²SCAN+rVV10's mean errors by pass marks that we fixed beforehand. Its measurements are mostly of small molecules, and its desorptions mostly of weakly bound ones, near 200 K. The 55 free-energy barriers to desorption from metals were 22% off, mostly too high, which passes, but is no better than guessing one value for all (rev-vdW-DF2 was 30% off, mostly too low, and misses). Without Au and Ag r²SCAN+rVV10's error is 32%, which would miss. The 31 on bare oxides and graphite were 18% off, which passes (rev-vdW-DF2 was 29% off, and misses). The 20 prefactors of desorption were 1.5 decades off, mostly too high, which only just passes, but is no better than guessing one value for all. The 16 free-energy barriers to a first reaction on metals were 26% off, mostly too low, which misses (rev-vdW-DF2 was 26% off, mostly too low, and misses). The 14 free-energy barriers to a layer's decomposition on metals were 51% off, mostly too high, which misses, and is no better than guessing one value for all (rev-vdW-DF2 was 50% off, and misses). The worst was four times too high, in a perfect layer that left its fragments no free site, and 3 more layers gave no value. The 10 chances that a precursor reacts at a collision were 4.2 decades off, too high in 8, which misses, and is no better than guessing one value for all (rev-vdW-DF2 was 4.0 decades off, too high in 8, and misses). About half of those references are our estimates from the dose that saturates a face, whereas the calculation is for its best site. The 12 chances that H₂ or CH₄ reacts at a collision with a metal were 1.6 decades off, too high in 12, which passes (rev-vdW-DF2 was 1.0 decades off, too high in 10, and passes). The 43 full layers' densities were 27% off, which misses. On metals the outcome was right for 42 of 43 molecules that react on heating, and 18 of 27 that leave whole, which misses. Another 5 of its slowest cases hadn't ended. No rate was checked for a precursor of Mo, Ru or Hf, on a native oxide, or for any precursor on a layer.", "In r²SCAN+rVV10, 39 bound states moved by 0.02 eV on average (1% of the binding), and by 0.2 eV at most. The tops of 34 fastest reactions moved by 0.11 eV (11% of the barrier): four were lower by 0.1 to 0.5 eV, and three were higher, the worst by 0.8 and 1.2 eV. Once a slower reaction's top fell by 0.5 eV, which made it the fastest. Both searches share their potentials and their rules for sites, so they can miss the same path.", "Outside the rates, energies are electronic ones, extrapolated to no smearing, with no zero-point, thermal or entropy terms and no spin–orbit coupling. They hold for this slab and coverage, and the slab's size wasn't varied for this case.", "The face is one ideal slab, without steps, defects or impurities other than any that its description names, and it carries one such molecule in each cell.", "These are calculated steps on ideal slabs, and no forecast of whether or where a film grows, even where the methods agree. A rule that we built on such steps called 22 of 50 published cases of selective deposition rightly (44%), where always saying “no selectivity” gets 25.", "The Al₂O₃ slab isn't in its lowest form. The values here count from the slab as it was prepared, unless they say otherwise."], "doubts": ["This is one patch of 1.1 nm² of one glass, whose sites differ from each other and from other patches'.", "Some of these results are doubtful; see the notes after them."], "binding": {"value": {"quantity": "adsorption energy, which is negative where it binds. With its sign turned it's the barrier to desorption, if none lies in the way of adsorption", "eV": {"r²SCAN+rVV10": -0.87, "HSE06-D3(BJ)": -0.97, "optB88-vdW": -0.98, "rev-vdW-DF2": -0.75, "ωB97M-V": -0.93}, "agreement": "The slab's 5 methods with dispersion agree on the sign, and span 0.23 eV, or 26% of r²SCAN+rVV10's value."}, "relaxed_poses_above_the_lowest_in_r²SCAN+rVV10_eV": "0.00 (it reacted), 0.08, 0.08, 0.15, 0.29 (it reacted), 0.41 (it reacted). These are the relaxations' own energies, before any search for a lower magnetic state.", "held_by": "no bond or hydrogen bond, going by distances", "shortest_distances_Å": {"its C to the face's Al": 3.37}, "states": {"the surface alone": {"bonded_neighbours_Å": {"O71": "H102 0.98, Al89 1.85, Al88 1.87", "Al80": "O69 1.73, O61 1.74, O46 1.78, O76 1.81"}, "bader_charges_e": {"O71": -1.51, "Al80": 2.57}, "gap_eV": {"r²SCAN+rVV10": 4.59, "HSE06-D3(BJ)": 5.68}, "band_edges_from_the_vacuum_eV": {"r²SCAN+rVV10": {"highest_filled": -6.72, "lowest_empty": -2.14}, "HSE06-D3(BJ)": {"highest_filled": -7.6, "lowest_empty": -1.92}}, "dipole_e_Å": -0.24}, "the free molecule": {"bonded_neighbours_Å": {"C112": "H118 1.06, C113 1.20", "H118": "C112 1.06"}, "bader_charges_e": {"C112": 0.06, "H118": 0.14}, "homo_lumo_gap_eV": {"r²SCAN+rVV10": 6.46, "HSE06-D3(BJ)": 6.78}}, "the bound molecule": {"bonded_neighbours_Å": {"O71": "H102 0.98, Al89 1.86, Al88 1.88", "Al80": "O61 1.72, O46 1.78, O69 1.79, O76 1.79", "C112": "H118 1.07, C113 1.21", "H118": "C112 1.07"}, "bader_charges_e": {"O71": -1.51, "Al80": 2.58, "C112": -0.01, "H118": 0.21, "sum over the atoms from the gas": 0.02}, "gap_eV": {"r²SCAN+rVV10": 4.3, "HSE06-D3(BJ)": 5.4}, "dipole_e_Å": -0.23}}, "vibrations": {"method": "r²SCAN+rVV10, harmonic, with imaginary wavenumbers written as negative", "moving_atoms": "C6H11O2", "zero_point_energy_less_the_reactants_eV": 0.04, "wavenumbers_per_cm": [3381, 3088, 3076, 3062, 3041, 3031, 3007, 3000, 2994, 2991, 2521, 2177, 1510, 1502, 1488, 1472, 1454, 1392, 1391, 1385, 1351, 1330, 1319, 1260, 1242, 1126, 1116, 1071, 1020, 960, 941, 931, 832, 820, 749, 747, 734, 719, 662, 567, 498, 427, 402, 385, 359, 293, 279, 268, 212, 145, 125, 112, 77, 71, 54, 42, 37]}, "positions_Å": "O46 2.48 5.65 12.58; O61 0.55 5.52 14.53; O69 2.59 3.71 14.79; O71 -1.49 6.75 15.95; O76 3.51 6.56 14.88; Al80 2.26 5.40 14.33; Al88 -0.41 7.04 14.43; Al89 -2.71 5.62 15.09; H102 -1.79 7.60 16.34; C112 1.18 5.53 17.52; C113 2.31 5.34 17.90; C114 3.66 5.12 18.40; C115 4.31 3.82 17.92; C116 3.53 2.56 18.26; C117 4.31 1.30 17.93; H118 0.19 5.71 17.15; H119 3.62 5.13 19.49; H120 4.28 5.98 18.10; H121 4.47 3.87 16.84; H122 5.31 3.77 18.38; H123 2.58 2.56 17.71; H124 3.26 2.57 19.33; H125 5.20 1.21 18.57; H126 4.65 1.33 16.89; H127 3.71 0.39 18.07"}, "reactions": [{"sort": "addition of the face's O–H across its C≡C bond", "equation": "O–H* + BuCCH → O–(BuCCH·H)*", "reacting_bonds": {"where_the_path's_search_began": "at an OH bonded to one Al, with the proton of a neighbour, an OH bonded to two Al", "bonds_to_form": ["H101–C112", "C113–O106"], "bonds_to_break": ["O100–H101"], "pairs_that_the_search_drew_together": ["H107–O100"], "bonds_free_to_break_or_stay": ["O106–H107"]}, "outcome": "One saddle was found on the path. At the path's start a proton had already moved. Driven back in DFT, that crossed a saddle at about -0.63 eV in r²SCAN+rVV10, which isn't clearly above the rest of the path. DFT relaxed another start to a lower form of the product than the path's end, and that gives the reaction energy. No way to it was joined.", "doubts": ["Some of these results are doubtful; see the notes after them."], "values": [{"quantity": "barrier, from the bound molecule to the highest saddle", "eV": {"r²SCAN+rVV10": 1.4, "HSE06-D3(BJ)": 1.55, "optB88-vdW": 1.43, "rev-vdW-DF2": 1.33, "ωB97M-V": 1.71}, "agreement": "The slab's 5 methods with dispersion span 0.38 eV, or 27% of r²SCAN+rVV10's value."}, {"quantity": "energy of the highest saddle, from the reactants apart", "eV": {"r²SCAN+rVV10": 0.53, "HSE06-D3(BJ)": 0.58, "optB88-vdW": 0.45, "rev-vdW-DF2": 0.58, "ωB97M-V": 0.78}, "agreement": "The slab's 5 methods with dispersion agree on the sign, and span 0.33 eV, or 62% of r²SCAN+rVV10's value."}, {"quantity": "reaction energy with all the products on the surface, from the reactants apart", "eV": {"r²SCAN+rVV10": -2.13, "HSE06-D3(BJ)": -2.22, "optB88-vdW": -2.07, "rev-vdW-DF2": -1.94, "ωB97M-V": -2.0}, "agreement": "The slab's 5 methods with dispersion agree on the sign, and span 0.28 eV, or 13% of r²SCAN+rVV10's value."}], "states": [{"state": "the path's start", "is": "a minimum", "energy_eV": -0.67, "lengths_Å": {"H101–C112": 5.01, "C113–O106": 4.14, "O100–H101": 0.96, "H107–O100": 3.55, "O106–H107": 0.96}, "bonded_neighbours_Å": {"O100": "H101 0.96, Al84 1.82, Al75 1.94", "H101": "O100 0.96", "O106": "H107 0.96, Al75 1.74", "H107": "O106 0.96", "C112": "H118 1.06, C113 1.21", "C113": "C112 1.21, C114 1.45"}, "bader_charges_e": {"O100": -1.48, "H101": 0.61, "O106": -1.42, "H107": 0.56, "C112": 0.04, "C113": -0.45, "sum over the atoms from the gas": 0.02}, "gap_eV": {"r²SCAN+rVV10": 4.5, "HSE06-D3(BJ)": 5.49}, "dipole_e_Å": -0.22, "other_bonds_since_the_reactants": "O69–H108 formed, and O79–H108 parted"}, {"state": "the saddle", "is": "a saddle", "energy_eV": 0.53, "lengths_Å": {"H101–C112": 1.66, "C113–O106": 1.89, "O100–H101": 1.06, "H107–O100": 3.4, "O106–H107": 0.96}, "angles_deg": {"O100–H101–C112": 158, "H107–O106–C113": 104}, "imaginary_wavenumber_per_cm": 336, "bonded_neighbours_Å": {"O100": "H101 1.06, Al84 1.81, Al75 1.88", "H101": "O100 1.06", "O106": "H107 0.96, Al75 1.80", "H107": "O106 0.96", "C112": "H118 1.08, C113 1.27", "C113": "C112 1.27, C114 1.47"}, "bader_charges_e": {"O100": -1.54, "H101": 0.57, "O106": -1.26, "H107": 0.58, "C112": 0.01, "C113": -0.34, "sum over the atoms from the gas": -0.06}, "gap_eV": {"r²SCAN+rVV10": 3.46, "HSE06-D3(BJ)": 4.26}, "dipole_e_Å": -0.15, "other_bonds_since_the_reactants": "O69–H108 formed, and O79–H108 parted"}, {"state": "the path's end", "is": "a minimum", "energy_eV": -0.87, "lengths_Å": {"H101–C112": 1.08, "C113–O106": 1.41, "O100–H101": 2.29, "H107–O100": 3.73, "O106–H107": 0.97}, "bonded_neighbours_Å": {"O100": "Al84 1.75, Al75 1.75", "H101": "C112 1.08", "O106": "H107 0.97, C113 1.41, Al75 1.97", "H107": "O106 0.97", "C112": "H118 1.08, H101 1.08, C113 1.33", "C113": "C112 1.33, C114 1.49, O106 1.41"}, "bader_charges_e": {"O100": -1.68, "H101": 0.11, "O106": -1.26, "H107": 0.62, "C112": 0.0, "C113": 0.35, "sum over the atoms from the gas": 0.52}, "gap_eV": {"r²SCAN+rVV10": 4.17, "HSE06-D3(BJ)": 5.18}, "dipole_e_Å": 0.08, "other_bonds_since_the_reactants": "O69–H108 formed, and O79–H108 parted"}, {"state": "the products together on the surface", "bonded_neighbours_Å": {"O100": "H107 0.96, Al84 1.83, Al75 1.91", "H101": "C112 1.08", "O106": "C113 1.33, Al75 1.75", "H107": "O100 0.96", "C112": "H118 1.08, H101 1.08, C113 1.35", "C113": "O106 1.33, C112 1.35, C114 1.50"}, "bader_charges_e": {"O100": -1.49, "H101": -0.01, "O106": -1.43, "H107": 0.61, "C112": -0.11, "C113": 0.63}, "gap_eV": {"r²SCAN+rVV10": 2.95, "HSE06-D3(BJ)": 3.7}, "dipole_e_Å": -0.36}], "vibrations_at_its_top": {"method": "r²SCAN+rVV10, harmonic, with imaginary wavenumbers written as negative", "moving_atoms": "C6H13O3", "zero_point_energy_less_the_reactants_eV": 0.0, "wavenumbers_per_cm": [3819, 3186, 3085, 3077, 3064, 3023, 3019, 3016, 3000, 2990, 2983, 2540, 2104, 1800, 1522, 1496, 1491, 1479, 1451, 1396, 1387, 1370, 1341, 1326, 1305, 1263, 1262, 1238, 1122, 1118, 1061, 1029, 983, 968, 952, 940, 921, 903, 801, 753, 747, 735, 721, 653, 555, 546, 499, 481, 426, 404, 387, 369, 326, 301, 280, 228, 213, 173, 151, 126, 101, 89, 75, 53, 47, -328]}, "notes_on_the_results": {"doubts": ["By the path's start, O79–H108 parted too. The energies include that."]}}, {"sort": "scission of its C–H bond", "equation": "BuCCH → C₆H₉* + H*, by C–H scission", "reacting_bonds": {"where_the_path's_search_began": "at a C bonded to one C and one H, with the molecule's H brought to an O atom bonded to three Al, and its C to an Al atom bonded to five O, across the bond between those", "bonds_to_form": ["H118–O90", "C112–Al89"], "bonds_to_break": ["C112–H118"], "bonds_free_to_break_or_stay": ["O90–Al89"]}, "outcome": "One saddle was found on the path. Another proposed path has a saddle 0.16 eV lower in r²SCAN+rVV10, but was passed over, as its product was poorer or its other stages higher or not found.", "values": [{"quantity": "barrier, from the bound molecule to the highest saddle", "eV": {"r²SCAN+rVV10": 1.32, "HSE06-D3(BJ)": 1.42, "optB88-vdW": 1.37, "rev-vdW-DF2": 1.27, "ωB97M-V": 1.54}, "agreement": "The slab's 5 methods with dispersion span 0.27 eV, or 20% of r²SCAN+rVV10's value."}, {"quantity": "energy of the highest saddle, from the reactants apart", "eV": {"r²SCAN+rVV10": 0.45, "HSE06-D3(BJ)": 0.45, "optB88-vdW": 0.39, "rev-vdW-DF2": 0.51, "ωB97M-V": 0.61}, "agreement": "The slab's 5 methods with dispersion agree on the sign, and span 0.22 eV, or 49% of r²SCAN+rVV10's value."}, {"quantity": "reaction energy with all the products on the surface, from the reactants apart", "eV": {"r²SCAN+rVV10": -0.22, "HSE06-D3(BJ)": -0.24, "optB88-vdW": -0.32, "rev-vdW-DF2": -0.17, "ωB97M-V": -0.26}, "agreement": "The slab's 5 methods with dispersion agree on the sign, and span 0.15 eV, or 68% of r²SCAN+rVV10's value."}], "states": [{"state": "the saddle", "is": "a saddle", "energy_eV": 0.45, "lengths_Å": {"H118–O90": 1.17, "C112–Al89": 2.09, "C112–H118": 1.43, "O90–Al89": 2.06}, "angles_deg": {"C112–H118–O90": 155, "Al89–O90–H118": 65, "H118–C112–Al89": 62, "O90–Al89–C112": 76}, "imaginary_wavenumber_per_cm": 750, "bonded_neighbours_Å": {"Al89": "O71 1.84, O81 1.87, O78 1.89, O90 2.06, O56 2.07, H118 1.90, C112 2.09", "O90": "H118 1.17, Al75 1.83, Al54 1.95, Al89 2.06", "C112": "C113 1.22, Al89 2.09", "H118": "O90 1.17, Al89 1.90"}, "bader_charges_e": {"Al89": 2.59, "O90": -1.58, "C112": -0.22, "H118": 0.51, "sum over the atoms from the gas": -0.14}, "gap_eV": {"r²SCAN+rVV10": 4.35, "HSE06-D3(BJ)": 5.17}, "dipole_e_Å": -0.07}, {"state": "the path's end", "is": "a minimum", "energy_eV": -0.22, "lengths_Å": {"H118–O90": 0.98, "C112–Al89": 1.93, "C112–H118": 3.14, "O90–Al89": 2.07}, "bonded_neighbours_Å": {"Al89": "O71 1.86, O81 1.87, O78 1.92, O90 2.07, C112 1.93", "O90": "H118 0.98, Al75 1.93, Al54 2.02, Al89 2.07", "C112": "C113 1.22, Al89 1.93", "H118": "O90 0.98"}, "bader_charges_e": {"Al89": 2.57, "O90": -1.51, "C112": -0.33, "H118": 0.62, "sum over the atoms from the gas": -0.21}, "gap_eV": {"r²SCAN+rVV10": 3.83, "HSE06-D3(BJ)": 4.6}, "dipole_e_Å": -0.21, "other_bonds_since_the_reactants": "O56–Al89 parted"}]}, {"sort": "condensation of its C–H with the face's O–H group", "equation": "OH* + BuCCH → C₆H₉* + H₂O", "reacting_bonds": {"where_the_path's_search_began": "at an Al atom bonded to five O, beside an OH bonded to one Al", "bonds_to_form": ["H118–O106", "Al63–C112"], "bonds_to_break": ["C112–H118"], "bonds_free_to_break_or_stay": ["Al75–O106"]}, "outcome": "One saddle was found on the path. The product has a lower form, which a learned potential found and DFT relaxed, and the way to it wasn't calculated.", "doubts": ["Some of these results are doubtful; see the notes after them."], "values": [{"quantity": "barrier, from the bound molecule to the highest saddle", "eV": {"r²SCAN+rVV10": 1.17, "HSE06-D3(BJ)": 1.26, "optB88-vdW": 1.31, "rev-vdW-DF2": 1.23, "ωB97M-V": 1.3}, "agreement": "The slab's 5 methods with dispersion span 0.14 eV, or 12% of r²SCAN+rVV10's value."}, {"quantity": "energy of the highest saddle, from the reactants apart", "eV": {"r²SCAN+rVV10": 0.3, "HSE06-D3(BJ)": 0.29, "optB88-vdW": 0.33, "rev-vdW-DF2": 0.48, "ωB97M-V": 0.37}, "agreement": "The slab's 5 methods with dispersion agree on the sign, and span 0.19 eV, or 63% of r²SCAN+rVV10's value."}, {"quantity": "reaction energy with all the products on the surface, from the reactants apart", "eV": {"r²SCAN+rVV10": 0.11, "HSE06-D3(BJ)": 0.0, "optB88-vdW": 0.21, "rev-vdW-DF2": 0.36, "ωB97M-V": 0.05}, "agreement": "The slab's 5 methods with dispersion span 0.36 eV, or 327% of r²SCAN+rVV10's value."}, {"quantity": "reaction energy with the by-product in the gas, from the reactants apart", "eV": {"r²SCAN+rVV10": 1.27, "HSE06-D3(BJ)": 1.08, "optB88-vdW": 1.28, "rev-vdW-DF2": 1.39, "ωB97M-V": 1.17}, "agreement": "The slab's 5 methods with dispersion agree on the sign, and span 0.31 eV, or 24% of r²SCAN+rVV10's value."}, {"quantity": "the same, with the product in its settled form", "eV": {"r²SCAN+rVV10": 1.01, "HSE06-D3(BJ)": 0.77, "optB88-vdW": 1.03, "rev-vdW-DF2": 1.15, "ωB97M-V": 0.87}, "agreement": "The slab's 5 methods with dispersion agree on the sign, and span 0.38 eV, or 38% of r²SCAN+rVV10's value."}, {"quantity": "desorption energy of the by-product, which includes the surface's relaxation afterwards, with no barrier searched for", "eV": {"r²SCAN+rVV10": 1.16, "HSE06-D3(BJ)": 1.08, "optB88-vdW": 1.07, "rev-vdW-DF2": 1.03, "ωB97M-V": 1.12}, "agreement": "The slab's 5 methods with dispersion agree on the sign, and span 0.13 eV, or 11% of r²SCAN+rVV10's value."}], "states": [{"state": "the saddle", "is": "a saddle", "energy_eV": 0.3, "lengths_Å": {"H118–O106": 1.12, "Al63–C112": 2.65, "C112–H118": 1.47, "Al75–O106": 1.84}, "angles_deg": {"C112–H118–O106": 175, "Al75–O106–H118": 102, "H118–C112–Al63": 89}, "imaginary_wavenumber_per_cm": 184, "bonded_neighbours_Å": {"Al63": "O66 1.78, O79 1.85, O48 1.88, O77 1.89, O52 1.93", "Al75": "O90 1.75, O77 1.81, O106 1.84, O100 1.85, O79 2.09", "O106": "H107 0.96, H118 1.12, Al75 1.84", "C112": "C113 1.23", "H118": "O106 1.12"}, "bader_charges_e": {"Al63": 2.6, "Al75": 2.59, "O106": -1.31, "C112": -0.12, "H118": 0.55}, "gap_eV": {"r²SCAN+rVV10": 4.44, "HSE06-D3(BJ)": 5.22}, "dipole_e_Å": 0.2}, {"state": "the path's end", "is": "a minimum", "energy_eV": 0.11, "lengths_Å": {"H118–O106": 1.0, "Al63–C112": 2.14, "C112–H118": 1.84, "Al75–O106": 1.97}, "bonded_neighbours_Å": {"Al63": "O66 1.78, O79 1.88, O77 1.91, O52 1.96, O48 1.97, C112 2.14", "Al75": "O90 1.77, O77 1.80, O100 1.86, O106 1.97, O67 2.09, O79 2.17", "O106": "H107 0.97, H118 1.00, Al75 1.97", "C112": "C113 1.23, Al63 2.14", "H118": "O106 1.00"}, "bader_charges_e": {"Al63": 2.6, "Al75": 2.6, "O106": -1.29, "C112": -0.23, "H118": 0.62}, "gap_eV": {"r²SCAN+rVV10": 4.46, "HSE06-D3(BJ)": 5.28}, "dipole_e_Å": 0.16, "other_bonds_since_the_reactants": "O67–Al75 formed"}, {"state": "the surface after the step", "is": "a minimum", "lengths_Å": {"Al63–C112": 2.09}, "bonded_neighbours_Å": {"Al63": "O66 1.78, O79 1.88, O77 1.93, O52 1.94, O48 1.99, C112 2.09", "Al75": "O90 1.75, O77 1.77, O100 1.85, O67 1.86, O79 2.17", "C112": "C113 1.23, Al63 2.09"}, "bader_charges_e": {"Al63": 2.59, "Al75": 2.58, "C112": -0.26}, "gap_eV": {"r²SCAN+rVV10": 4.09, "HSE06-D3(BJ)": 4.86}, "band_edges_from_the_vacuum_eV": {"r²SCAN+rVV10": {"highest_filled": -5.93, "lowest_empty": -1.84}, "HSE06-D3(BJ)": {"highest_filled": -6.49, "lowest_empty": -1.62}}, "dipole_e_Å": -0.04, "other_bonds_since_the_reactants": "O67–Al75 formed, and O74–Al83 parted"}, {"state": "the settled product", "bonded_neighbours_Å": {"Al63": "O79 1.80, O66 1.81, O77 1.93, O52 1.98, O48 2.04, C112 2.11", "Al75": "O90 1.78, O77 1.81, O79 1.86, O67 1.89, O100 1.90", "C112": "C113 1.23, Al63 2.11"}, "bader_charges_e": {"Al63": 2.6, "Al75": 2.59, "C112": -0.23}, "gap_eV": {"r²SCAN+rVV10": 4.28, "HSE06-D3(BJ)": 5.17}, "dipole_e_Å": 0.08}], "notes_on_the_results": {"doubts": ["Its rate has the by-product leave before the product takes its settled form. If the two go together, the reaction may last more readily than its rate says, by up to 2.6 decades in r²SCAN+rVV10 at 250 °C."]}}], "rates": {"about": "Rates are by transition-state theory, from each named method's energies on r²SCAN+rVV10's structures, with a value for each temperature. The spread is the range of the methods' logarithms. rev-vdW-DF2 and optB88-vdW are close kin, so their agreement shows little. Gases are ideal, with their translation, rigid rotation, symmetry number and spin. Calculated vibrations are r²SCAN+rVV10's harmonic ones, of the whole molecule and of the surface's light atoms that it engages. A small imaginary one counts as real, and any under 50 cm⁻¹ is raised to that. Estimated vibrations come from a rule of ours, which turns a gas's rigid motions into soft vibrations and is fitted to calculated ones, so their prefactors are only typical ones. On 919 calculated states, most of them outside that fit, it misses the free energy's thermal part by 12% on average (about 13-fold in a rate at 280 °C), and by far more with bulky ligands, so it's shifted to match a like calculated state where there is one. Every site is taken to cover 0.2 nm², to match the calculated one, to ignore its neighbours and to trap each molecule that strikes it while it's empty. Desorption follows from that by detailed balance. “At once” marks a constant over kT/h, about 10¹³ s⁻¹, where this theory fails and no spread is given. A reaction's rate is how fast an unreacted site is converted for good, if that were its only reaction. A product can fall back until its by-product leaves, or until a further step uses it up, which is assumed to take a second. Only the time that a site spends unreacted is counted, so a rate can exceed that step's. The rate includes the wait for a molecule, so it can't exceed the collisions, and methods that all reach that limit may still differ on the barrier. Tunnelling, other conformers and a weakly bound molecule's free gliding are left out, so the spread isn't the whole error. These are single steps on an ideal face, and not rates of growth.", "celsius": [150, 250, 350, 450], "gas_pressure_Pa": 10, "log10_collisions_with_a_site_per_second": [4.5, 4.4, 4.4, 4.3], "the_whole_molecule": {"vibrations": "calculated", "entropy_of_adsorption_J_per_mol_K_at_250_C_and_1_bar": -171, "desorption": {"log10_prefactor_per_second_at_250_C": 17.1, "arrhenius_activation_energy_eV_at_250_C": {"r²SCAN+rVV10": 0.75, "rev-vdW-DF2": 0.63, "optB88-vdW": 0.86, "HSE06-D3(BJ)": 0.85, "ωB97M-V": 0.81}, "log10_rate_constant_per_second": {"r²SCAN+rVV10": [8.2, 9.9, 11.0, 11.8], "rev-vdW-DF2": [9.5, 11.0, 12.0, 12.6], "optB88-vdW": [6.9, 8.8, 10.2, 11.1], "HSE06-D3(BJ)": [7.0, 8.9, 10.2, 11.1], "ωB97M-V": [7.4, 9.3, 10.5, 11.4], "spread": [2.6, 2.2, 1.8, 1.5]}}, "log10_share_of_sites_taken_if_it_did_not_react": {"r²SCAN+rVV10": [-3.7, -5.5, -6.7, -7.5], "rev-vdW-DF2": [-5.1, -6.6, -7.6, -8.3], "optB88-vdW": [-2.4, -4.4, -5.8, -6.8], "HSE06-D3(BJ)": [-2.5, -4.5, -5.8, -6.8], "ωB97M-V": [-3.0, -4.9, -6.2, -7.1], "spread": [2.7, 2.2, 1.8, 1.5]}}, "reactions": [{"equation": "O–H* + BuCCH → O–(BuCCH·H)*", "vibrations": "calculated", "over_its_transition_state_from_the_bound_molecule": {"log10_prefactor_per_second_at_250_C": 10.9, "arrhenius_activation_energy_eV_at_250_C": {"r²SCAN+rVV10": 1.31, "rev-vdW-DF2": 1.24, "optB88-vdW": 1.35, "HSE06-D3(BJ)": 1.46, "ωB97M-V": 1.63}, "log10_rate_constant_per_second": {"r²SCAN+rVV10": [-4.8, -1.8, 0.3, 1.7], "rev-vdW-DF2": [-3.9, -1.1, 0.8, 2.2], "optB88-vdW": [-5.1, -2.1, 0.0, 1.5], "HSE06-D3(BJ)": [-6.5, -3.2, -0.9, 0.7], "ωB97M-V": [-8.5, -4.8, -2.3, -0.4], "spread": [4.6, 3.7, 3.1, 2.6]}}, "log10_reverse_rate_constant_per_second": {"r²SCAN+rVV10": [-16.7, -10.9, -7.0, -4.1], "rev-vdW-DF2": [-14.9, -9.4, -5.7, -3.0], "optB88-vdW": [-15.0, -9.6, -5.8, -3.1], "HSE06-D3(BJ)": [-18.2, -12.2, -8.0, -5.0], "ωB97M-V": [-18.1, -12.1, -7.9, -4.9], "spread": [3.3, 2.8, 2.3, 2.0]}, "log10_chance_that_a_colliding_molecule_reacts_before_it_leaves": {"r²SCAN+rVV10": [-12.9, -11.7, -10.8, -10.1], "rev-vdW-DF2": [-13.5, -12.1, -11.1, -10.4], "optB88-vdW": [-12.0, -10.9, -10.2, -9.6], "HSE06-D3(BJ)": [-13.5, -12.1, -11.2, -10.4], "ωB97M-V": [-15.9, -14.1, -12.8, -11.9], "spread": [3.9, 3.2, 2.6, 2.3]}, "log10_rate_per_site_per_second_if_it_were_the_only_reaction": {"r²SCAN+rVV10": [-8.5, -7.3, -6.4, -5.8], "rev-vdW-DF2": [-9.0, -7.7, -6.8, -6.1], "optB88-vdW": [-7.6, -6.5, -5.8, -5.2], "HSE06-D3(BJ)": [-9.0, -7.7, -6.8, -6.1], "ωB97M-V": [-11.4, -9.7, -8.4, -7.5], "spread": [3.8, 3.2, 2.6, 2.3]}}, {"equation": "BuCCH → C₆H₉* + H*, by C–H scission", "note": "By r²SCAN+rVV10 at 150 °C its product mostly falls back, so its rate rests on the assumed further step, and would be higher if that is quicker.", "vibrations": "calculated and estimated", "over_its_transition_state_from_the_bound_molecule": {"log10_prefactor_per_second_at_250_C": 10.9, "log10_rate_constant_per_second": {"r²SCAN+rVV10": [-3.1, -0.4, 1.4, 2.7], "rev-vdW-DF2": [-2.5, 0.1, 1.8, 3.0], "optB88-vdW": [-3.8, -0.9, 1.0, 2.3], "HSE06-D3(BJ)": [-4.4, -1.5, 0.5, 1.9], "ωB97M-V": [-5.8, -2.6, -0.4, 1.1], "spread": [3.3, 2.7, 2.2, 1.9]}}, "log10_rate_per_site_per_second_if_it_were_the_only_reaction": {"r²SCAN+rVV10": [-14.1, -14.3, -14.5, -14.6], "rev-vdW-DF2": [-14.8, -14.9, -14.9, -15.0], "optB88-vdW": [-13.0, -13.4, -13.7, -13.9], "HSE06-D3(BJ)": [-14.0, -14.2, -14.4, -14.5], "ωB97M-V": [-13.7, -14.0, -14.2, -14.3], "spread": [1.8, 1.5, 1.2, 1.1]}}, {"equation": "OH* + BuCCH → C₆H₉* + H₂O", "vibrations": "calculated", "over_its_transition_state_from_the_bound_molecule": {"log10_prefactor_per_second_at_250_C": 11.1, "log10_rate_constant_per_second": {"r²SCAN+rVV10": [-1.8, 0.7, 2.4, 3.6], "rev-vdW-DF2": [-2.5, 0.1, 1.9, 3.2], "optB88-vdW": [-3.4, -0.6, 1.3, 2.6], "HSE06-D3(BJ)": [-2.8, -0.1, 1.7, 3.0], "ωB97M-V": [-3.3, -0.5, 1.3, 2.7], "spread": [1.6, 1.3, 1.1, 1.0]}}, "log10_rate_per_site_per_second_if_it_were_the_only_reaction": {"rev-vdW-DF2": [-14.6, -11.4, -9.3, -7.7], "HSE06-D3(BJ)": [-10.9, -8.4, -6.7, -5.5], "ωB97M-V": [-11.9, -9.3, -7.5, -6.2]}}]}, "notes_on_the_results": {"doubts": ["One of the face's protons moved to, or well towards, another atom under the bound molecule. The binding includes that, and no barrier to it was searched for."]}, "run_times": ["placing of the adsorbate's starts, by geometry alone: 4 s on 4 vCPUs (Intel Xeon).", "relaxations with a learned potential, and not DFT, 2 runs (127 atoms): 2 to 41 s each on one shared H100.", "anneals by molecular dynamics, and relaxations with a learned potential, and not DFT, 4 runs (124 to 127 atoms): 13 to 56 s each on one shared H100.", "search for poses with the learned potential PET-MAD-S 1.6.0 and D3 (127 atoms): 1,502 s on 16 vCPUs (AMD EPYC).", "r²SCAN+rVV10 relaxation, with the learned potential PET-MAD choosing the steps, 15 runs (111 to 127 atoms): 35 to 148 s each on 16 vCPUs (AMD EPYC, Intel Xeon).", "r²SCAN+rVV10 single point, with a search for lower electronic states, 19 runs (111 to 127 atoms): 40 to 576 s each on 16 vCPUs (AMD EPYC, Intel Xeon).", "r²SCAN+rVV10 relaxation of a molecule in the DFT code, with the learned potential PET-MAD choosing the steps, 2 runs (3 to 16 atoms): 23 to 36 s each on 8 vCPUs (AMD EPYC, Intel Xeon).", "r²SCAN+rVV10 single point of a molecule in the DFT code, with a search for lower electronic states, 2 runs (3 to 16 atoms): 23 to 196 s each on 8 vCPUs (Intel Xeon).", "search for the step's paths with the learned potential PET-MAD and D3(BJ), 3 runs (127 atoms): 5,424 to 7,009 s each on 32 vCPUs (AMD EPYC).", "first guesses at the step's saddles with the learned potential PET-MAD and D3(BJ), 3 runs (127 atoms): 379 to 588 s each on 16 vCPUs (AMD EPYC, Intel Xeon).", "searches for saddles and their ends with a learned potential, and not DFT, 9 runs (127 atoms): 18 to 331 s each on one shared H100.", "turning groups about their bonds, with no energies, 3 runs: 2 to 3 s each on 4 vCPUs (Intel Xeon).", "checks of the proposed structures with the learned potential PET-MAD and D3(BJ), 3 runs (127 atoms): 192 to 550 s each on 8 vCPUs (Intel Xeon).", "r²SCAN+rVV10 search for saddles and their ends in the DFT code, with the learned potential PET-MAD choosing the steps, 3 runs (127 atoms): 945 to 1,958 s each on 32 vCPUs (AMD EPYC, Intel Xeon).", "rev-vdW-DF2 single point of a molecule in the DFT code, with a search for lower electronic states, 2 runs (3 to 16 atoms): 20 to 39 s each on 8 vCPUs (Intel Xeon).", "optB88-vdW single point of a molecule in the DFT code, with a search for lower electronic states, 2 runs (3 to 16 atoms): 19 to 35 s each on 8 vCPUs (Intel Xeon).", "HSE06-D3(BJ) single point of a molecule in the DFT code, with a search for lower electronic states, 2 runs (3 to 16 atoms): 19 to 118 s each on 8 vCPUs (Intel Xeon).", "ωB97M-V single point of a molecule in the DFT code, with a search for lower electronic states, 2 runs (3 to 16 atoms): 122 to 143 s each on 8 vCPUs (Intel Xeon).", "rev-vdW-DF2 single point, with a search for lower electronic states, 4 runs (111 to 127 atoms): 29 to 137 s each on 16 vCPUs (AMD EPYC, Intel Xeon).", "optB88-vdW single point, with a search for lower electronic states, 4 runs (111 to 127 atoms): 49 to 119 s each on 16 vCPUs (AMD EPYC, Intel Xeon).", "HSE06-D3(BJ) single point, with a search for lower electronic states (111 atoms): 15 s on one H200.", "ωB97M-V single point, with a search for lower electronic states (111 atoms): 27 s on one H200.", "rev-vdW-DF2 single points on 3 structures in the DFT code, with a search for lower electronic states, 2 runs (127 atoms): 150 to 361 s each on 16 vCPUs (AMD EPYC, Intel Xeon).", "optB88-vdW single points on 3 structures in the DFT code, with a search for lower electronic states, 2 runs (127 atoms): 114 to 139 s each on 16 vCPUs (AMD EPYC, Intel Xeon).", "HSE06-D3(BJ) single points on 3 structures in the DFT code, with a search for lower electronic states, 2 runs (127 atoms): 398 to 414 s each on 16 vCPUs (AMD EPYC).", "ωB97M-V single points on 3 structures in the DFT code, with a search for lower electronic states, 2 runs (127 atoms): 1,234 to 1,374 s each on 16 vCPUs (AMD EPYC).", "HSE06-D3(BJ) single point, with a search for lower electronic states, 3 runs (124 to 127 atoms): 196 to 286 s each on 16 vCPUs (AMD EPYC, Intel Xeon).", "ωB97M-V single point, with a search for lower electronic states, 3 runs (124 to 127 atoms): 404 to 1,347 s each on 16 vCPUs (AMD EPYC, Intel Xeon).", "rev-vdW-DF2 single points on 4 structures in the DFT code, with a search for lower electronic states (127 atoms): 162 s on 16 vCPUs (AMD EPYC).", "optB88-vdW single points on 4 structures in the DFT code, with a search for lower electronic states (127 atoms): 149 s on 16 vCPUs (AMD EPYC).", "HSE06-D3(BJ) single points on 4 structures in the DFT code, with a search for lower electronic states (127 atoms): 1,420 s on 16 vCPUs (Intel Xeon).", "ωB97M-V single points on 4 structures in the DFT code, with a search for lower electronic states (127 atoms): 1,974 s on 16 vCPUs (AMD EPYC).", "r²SCAN+rVV10 force constants by finite differences in the DFT code, 25 runs (111 to 127 atoms): 99 to 1,373 s each on 16 vCPUs (AMD EPYC, Intel Xeon).", "r²SCAN+rVV10 force constants by finite differences in the DFT code, 2 runs (3 to 16 atoms): 86 to 620 s each on 8 vCPUs (Intel Xeon).", "r²SCAN+rVV10 search for saddles and their ends in the DFT code, with the learned potential PET-MAD choosing the steps (127 atoms): 371 s on 16 vCPUs (Intel Xeon)."]}